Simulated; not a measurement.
{"formula": "Cd3Te2S", "space_group": "P3m1", "property": "Seebeck coefficient against doping and temperature", "of": {"carriers": "holes"}, "method": {"name": "Boltzmann equation at a constant relaxation time, on HSE06's bands with spin–orbit coupling, as our own script fitted them to its levels and r²SCAN's", "program": "The DFT code and BoltzTraP2 26.3.1", "known_error": "In our tests on 16 doped crystals with gaps under 1 eV in r²SCAN, it missed 66 measured coefficients by 20 μV/K in the median, and nine in ten by under 70. Our checks add no k-points between the lines that a note describes, so a value can occasionally be off by several times what they show, above all where many bands cross near an edge, as in a supercell."}, "notes": ["Each mass is that of one parabolic band with as many holes and the same conductivity or Seebeck coefficient. Those are of the holes alone, and count the undoped crystal's own among them.", "While one sign of carrier conducts, the coefficient depends on how the relaxation time changes with energy, and not on its length. The second set of values has scattering in proportion to the density of states, which in doped crystals missed measurements by more, nearly always falling short, and sometimes had the wrong sign.", "Doping only moves the Fermi level in the static crystal's bands, which is crude at 10²¹ per cm³. Phonon drag and polarons are left out, and whether the crystal can be so doped or so heated isn't calculated.", "The remaining notes are on the crystal's structure and ground state.", "The ground state's two gaps alone don't show whether spin–orbit coupling has inverted the bands.", "Without spin–orbit coupling, a narrow gap in r²SCAN+rVV10 of a compound of Sb, Te, Hg or Tl can be too wide as well as too narrow.", "With spin–orbit coupling a gap in r²SCAN+rVV10 is usually too narrow, unless the bands are inverted, so it needn't be nearer the real one than the gap without."], "caution": "Some of these results are doubtful; see the notes after them.", "values": {"net_doping_per_cm3": [1e+18, 1e+19, 1e+20, 1e+21], "seebeck_coefficient_microvolt_per_K": {"300 K": [393, 206, 58, 35], "600 K": [481, 286, 110, 62], "900 K": [390, 338, 159, 84]}, "seebeck_coefficient_with_scattering_by_density_of_states_microvolt_per_K": {"300 K": [327, 146, 33, 12], "600 K": [422, 233, 67, 13], "900 K": [-46, 271, 100, 16]}, "seebeck_coefficient_by_axis_microvolt_per_K": {"a": {"300 K": [394, 207, 58, 35], "600 K": [482, 287, 110, 61], "900 K": [435, 339, 158, 83]}, "c": {"300 K": [344, 150, null, 44], "600 K": [424, 246, null, 88], "900 K": [-405, 316, 237, 122]}}, "conductivity_over_relaxation_time_1e18_per_ohm_m_s": {"300 K": [0.09, 0.84, 6.0, 27], "600 K": [0.068, 0.66, 5.3, 27], "900 K": [0.066, 0.54, 4.6, 27]}, "conductivity_over_relaxation_time_by_axis_1e18_per_ohm_m_s": {"a": {"300 K": [0.13, 1.2, 8.9, 39], "600 K": [0.1, 0.98, 7.8, 39], "900 K": [0.093, 0.8, 6.8, 39]}, "c": {"300 K": [0.0053, 0.044, null, 3.1], "600 K": [0.0027, 0.024, null, 3.1], "900 K": [0.011, 0.02, 0.16, 3.0]}}, "undoped_seebeck_coefficient_microvolt_per_K": {"600 K": -276, "900 K": -215}, "undoped_seebeck_coefficient_with_scattering_by_density_of_states_microvolt_per_K": {"600 K": -574, "900 K": -397}, "undoped_seebeck_coefficient_by_axis_microvolt_per_K": {"a": {"600 K": -132, "900 K": -111}, "c": {"600 K": -685, "900 K": -498}}, "undoped_conductivity_over_relaxation_time_1e18_per_ohm_m_s": {"600 K": 0.003, "900 K": 0.049}, "undoped_conductivity_over_relaxation_time_by_axis_1e18_per_ohm_m_s": {"a": {"600 K": 0.0033, "900 K": 0.054}, "c": {"600 K": 0.0023, "900 K": 0.04}}, "undoped_carriers_of_each_sign_per_cm3": {"600 K": 1.2e+16, "900 K": 2.3e+17}, "fermi_level_below_the_valence_band_top_eV": {"300 K": [-0.05, 0.01, 0.14, 0.49], "600 K": [-0.17, -0.05, 0.12, 0.48], "900 K": [-0.31, -0.13, 0.08, 0.46]}, "conductivity_mass_in_electron_masses": {"300 K": [0.31, 0.33, 0.47, 1.0], "600 K": [0.41, 0.42, 0.54, 1.0], "900 K": [0.51, 0.52, 0.61, 1.0]}, "seebeck_mass_in_electron_masses": {"300 K": [0.46, 0.47, 0.42, 1.2], "600 K": [0.46, 0.46, 0.43, 1.1], "900 K": [0.47, 0.47, 0.48, 0.98]}, "highest_power_factor_over_relaxation_time_1e10_W_per_m_K2_s": {"300 K": 3.9, "600 K": 10, "900 K": 19}, "doping_at_that_power_factor_per_cm3": {"300 K": 2e+19, "600 K": 1e+21, "900 K": 1e+21}, "seebeck_coefficient_at_that_power_factor_microvolt_per_K": {"300 K": 153, "600 K": 62, "900 K": 84}, "with_a_coefficient_of_at_least_100_microvolt_per_K": {"highest_power_factor_over_relaxation_time_1e10_W_per_m_K2_s": {"600 K": 7.5, "900 K": 12}, "doping_at_that_power_factor_per_cm3": {"600 K": 4e+19, "900 K": 9e+19}, "seebeck_coefficient_at_that_power_factor_microvolt_per_K": {"600 K": 170, "900 K": 164}}, "gap_of_these_bands_eV": 0.7}, "structure": {"cell": {"a": 4.448, "c": 10.931}, "sites": [["Cd", "1a", 0, 0, 0], ["Cd", "1b", "1/3", "2/3", 0.356], ["Cd", "1c", "2/3", "1/3", 0.6456], ["Te", "1a", 0, 0, 0.7436], ["Te", "1b", "1/3", "2/3", 0.0978], ["S", "1c", "2/3", "1/3", 0.4141]], "relaxed_in": "r²SCAN+rVV10", "starting_structure": "a calculated one from the Alexandria database"}, "ground_state": {"method": "r²SCAN+rVV10", "program": "dft", "energy_above_hull_meV_per_atom": 45, "magnetic_order": "none"}, "notes_on_the_results": {"notes": ["The bands are r²SCAN's, corrected by a fit to HSE06's own levels at 37 k-points. Near the edges the fit misses a point that is left out of it by about 1 meV, on average.", "The bands have a gap of 0.70 eV, against a gap of 0.34 eV in r²SCAN with spin–orbit coupling.", "Within 0.3 eV of their top, the valence bands have maxima at Γ (one valley).", "The sums count the calculated bands' states within 1.2 eV of the band edges, with BoltzTraP2's limit on the Fermi function's argument (fd._FD_XMAX) set to 60. For the second set, our script finds the mean squared velocity at each energy in bins of 0.005 meV, on up to eight randomly shifted k-meshes.", "BoltzTraP2 interpolated the bands from 248 k-points that symmetry leaves distinct, and misses further points near the edges by about 1 meV. The crystal's lattice planes lie up to 10.9 Å apart, so each k-point near a band edge was put on a line of 12 across the zone, at right angles to those planes. As a check, the sums were repeated with lines of half as many, and with a Fourier series that is smoother from one line to the next, each time with other random shifts. That changes the given tables of Seebeck coefficients and conductivities by 3% or less, with a coefficient's size taken as at least 86 μV/K and at most 500. The values along an axis are null wherever it conducts under 2% as well as the best, since the fit's errors of a few meV can exceed the bands' own dispersion along it.", "The undoped crystal's own electrons and holes change the coefficient by 10 μV/K or more up to 10¹⁸ per cm³ at 900 K, and the second set's often at heavier doping and lower temperature too. Those values hang on the gap, and on giving electrons and holes the same relaxation time.", "The undoped values hang on the gap, and the coefficient above all on the assumption that electrons and holes have the same relaxation time. At 600 K they hold only for a perfect crystal, since a real one's defects can outnumber so few carriers. At 300 K so few carriers cross the gap that they aren't given.", "The values without an axis are for grains of all orientations side by side. It can conduct under 5% as well along c as it does at best, so the coefficient there is of little use, and a few carriers of the other sign can set it.", "The highest power factor is sought among the dopings of 10¹⁷ to 10²¹ per cm³ that give the coefficient the carriers' own sign, and leave the Fermi level within 0.5 eV of the gap. At 600 and 900 K it is still rising at one of those limits. At 600 and 900 K its coefficient is under 100 μV/K in size, so the carriers' own conduction of heat would leave a poor thermoelectric."]}, "run_times": {"this_property": ["r²SCAN single point, 2 runs (6 atoms): 7 s (243 k-points) and 10 s (75 k-points) on 4 vCPUs.", "r²SCAN single point with band energies, 2 runs (6 atoms, 144 k-points): 7 s (bands at 3 k-points) and 10 s (bands at 69 k-points) on 4 vCPUs.", "r²SCAN+SOC single point with band energies, 5 runs (6 atoms, 144 k-points): from 11 s (bands at 36 k-points) to 34 s (bands at 155 k-points) on 16 vCPUs, summing to 1.8 min.", "r²SCAN+SOC single point with band energies (6 atoms, 144 k-points, bands at 7 k-points): 19 s on 4 vCPUs (Intel Xeon 6975P-C).", "Gaussian-process model of a hybrid's correction to the bands, 3 runs: 1 to 2 s each on 4 vCPUs (AMD EPYC), summing to 5 s.", "HSE06+SOC single point with band energies, 2 runs (6 atoms, 36 k-points, light settings): 3.0 min (bands at 18 k-points) and 4.0 min (bands at 12 k-points) on 16 vCPUs.", "BoltzTraP2, band interpolation and Boltzmann transport, 3 runs (6 atoms, 12 bands): from 17 s to 22 s (both of those: 248 irreducible k-points) on 4 vCPUs (AMD EPYC), summing to 58 s.", "BoltzTraP2, band interpolation and search for valleys (6 atoms, 12 bands, 99 irreducible k-points): 12 s on 4 vCPUs (AMD EPYC).", "Together these used 2.5 vCPU-hours."]}}